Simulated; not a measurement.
{"material": "perovskite BaSnO₃, as a (110) film at +2% biaxial strain", "wanted": "its permittivity, soft modes and gap, as a capacitor's dielectric", "series": ["perovskite BaMO₃, as a (110) film at +2% biaxial strain: M changes", "perovskite BaSnO₃, as a (hkl) film at +2% biaxial strain: the film's plane changes", "perovskite BaSnO₃, as a (110) film under biaxial strain: the strain changes", "perovskite ASnO₃, as a (110) film at +2% biaxial strain: A changes"], "method": "Plane-wave PAW DFT in VASP 6.6.1 (a patched build, r10), at 0 K and without spin, in a neutral periodic cell, Ba₄Sn₄O₁₂. It has a cutoff of 600 eV, mostly the GW potentials, a correction for Pulay stress, and 16 k-points, moved a quarter of a step off Γ. The learned potential PET-MAD searched for distortions from 34 shaken starts, in 2 orientations, and PBEsol relaxed its lowest minimum. Each functional relaxed the atoms and the lattice itself, and went on downhill wherever a vibration at Γ was unstable, alone or with a strain, whose stiffness was taken from the learned potential. So only distortions with this cell's period were tried. The film is a bulk cell with no surfaces, which can stretch and shear out of its plane. Its strain is counted from the stress-free cell's lattice in the same functional, made cubic at its own volume, and is positive in tension. Force constants are by central differences: along all 57 directions in PBEsol, and along the soft and polar ones (11 in r²SCAN+rVV10 and 11 in the LDA) in the others, with PBEsol's between the rest. Optical permittivities and Born charges are by perturbation theory, which VASP doesn't have for meta-GGAs. So each permittivity that is labelled r²SCAN+rVV10 has that functional's structure and forces, but PBEsol's optical part and Born charges on that structure. For fields of 1 MV/cm, the atoms are relaxed at fixed strain under the field's forces on their zero-field Born charges, with the symmetry that the field leaves. Gaps are on a finer mesh through Γ. A hybrid's is for the r²SCAN+rVV10 structure, as PBEsol's gap there plus the hybrid's change from it on a coarse mesh. The dielectric-dependent hybrid is PBE0 with its share of exact exchange set to 1 over PBEsol's mean optical permittivity there. G₀W₀'s gap is likewise PBEsol's plus its change, from PBEsol's orbitals in the primitive cell, with full-frequency screening and the basis extrapolated from cutoffs of 250 and 400 eV. ", "definitions": "Permittivities are relative and at fixed strain, for one domain with classical ions at 0 K, and have no part from moving walls, hopping defects or carriers. a, b and c are the conventional axes of the ideal perovskite structure, as this cell deforms them. Where it shears them, values along a, b and c are along the three perpendicular directions that lie nearest to them. A mean is a third of the trace. A numerical range is for every force constant being 0.1 eV/Å² stiffer or softer, and a permittivity is given as over a value where a direction that carries a dipole is too flat to resolve. The permittivity between two fields is the change in electric displacement over the change in field, each applied to the relaxed cell. An axis's soft mode is the lowest transverse vibration that gives at least a tenth of the ions' permittivity along it, or else the one that gives most. Where several give about a tenth, a slight change in the forces can change which that is. Even with no strain, a film's plane can split equal vibrations, and so their share. A negative frequency is an imaginary one. A polar distortion is one that allows a polarisation which the ions on their ideal sites wouldn't, and may be only a dopant's off-centring. Shifts are from the nearest ideal sites, less the anions' mean shift. Their polarisation has no part from the electrons, and includes that of the atoms that move around a dopant or vacancy, which isn't ferroelectricity. Space groups hold within 0.012 Å, and coordinations are Hoppe's effective ones. A cell's framework is the bonds of the cations on Sn's sites, up to 1.3 times each one's mean length. The cell counts as its phase while it keeps most of the ideal framework's bonds, gains few others, and keeps roughly its shape, so it may be tilted, distorted, or rebuilt around a dopant.", "known_errors": ["Against measurements, where the first method is judged by marks that were set beforehand. In these checks alone, a cell with any polar distortion counts as having a 1/ε of 0, since none of the measured crystals is ferroelectric.", "1/ε of zirconates, hafnates, scandates and like perovskites at room temperature, in r²SCAN+rVV10, PBEsol and the LDA: 22 values are off by a mean 10%, 13% and 11%, or with signs −2.5%, −8% and −2.3% (mark 20%). That passes.", "1/ε between undoped oxides or their axes, in r²SCAN+rVV10, PBEsol and the LDA: 20 changes are off by 23%, 24% and 26% of their mean size (mark 50%); the sign is right in 20, 20 and 20 of 20 (mark 80%). That passes. Scored again afterwards, with each polar cell's own permittivity: 20 changes are off by 24%, 26% and 26% of their mean size; the sign is right in 20, 19 and 20 of 20.", "Anatase's soft mode under strain, with no measurement on strained rutile, in r²SCAN+rVV10, PBEsol and the LDA: 3 changes are off by 113%, 121% and 62% of their mean size (mark 50%); the sign is right in 3, 3 and 3 of 3 (mark 100%). That misses.", "The permittivity in a field has no check against measurements for such oxides.", "Undoped oxides' soft modes at room temperature, in r²SCAN+rVV10, PBEsol and the LDA: 11 values are off by a mean 17%, 27% and 15%, or with signs −14%, −27% and −9% (mark 15%). That misses.", "Lattice constants from rutile to RuO₂, IrO₂ and SnO₂, in r²SCAN+rVV10, PBEsol and the LDA: 6 changes are off by 10%, 17% and 16% of their mean size (mark 20%); the sign is right in 6, 6 and 6 of 6 (mark 100%). That passes.", "Undoped oxides' lattice constants at room temperature, in r²SCAN+rVV10, PBEsol and the LDA: 12 values are off by a mean 0.2%, 0.3% and 1.2%, or with signs −0.2%, −0.3% and −1.2% (mark 0.5%). That passes.", "Undoped oxides' optical permittivity, which for the first method is PBEsol's on its structure, in r²SCAN+rVV10, PBEsol and the LDA: 7 values are off by a mean 15%, 16% and 15%, or with signs 15%, 16% and 15% (mark 10%). That misses.", "Undoped oxides' gaps, mostly optical ones, in HSE06, the dielectric-dependent hybrid, r²SCAN+rVV10, PBEsol and the LDA: 18 values are off by a mean 8%, 6%, 29%, 42% and 40%, or with signs −2.6%, 3.0%, −29%, −42% and −40% (mark 10%); 11 changes are off by 38%, 20%, 38%, 48% and 43% of their mean size (mark 50%); the sign is right in 10, 11, 10, 9 and 10 of 11 (mark 80%). That passes.", "A ferroelectric cell's permittivity is that of one frozen domain. So a dopant or strain that makes it more polar can lower it here, and yet raise it at room temperature, by bringing the Curie point nearer. No such permittivity has a check against measurements.", "A finer k-mesh moved a soft mode's force constant by up to 0.1 eV/Å² in rutile, anatase and SrTiO₃, which is about 3% of a permittivity of 100, and 30% of one of 1,000. Equivalent axes can differ by as much. Four cases were repeated whole on finer meshes, which moved their gaps by under 1%.", "In the first 63 repeats in Quantum ESPRESSO, with other potentials, PBEsol's 1/ε differed by a median 3%. Soft crystals differed more: KTaO₃'s permittivity was about 330 here and 2,500 there, and BaO's 109 and 75.", "The learned potential slightly favours polar forms. Of the first 135 cells that were searched again from another seed, two ended lower, by 1 and 4 meV per formula unit. "], "doubts": ["Some of these results are doubtful; see the notes after them."], "static_permittivity_normal_to_the_film": {"r²SCAN+rVV10": 18.1, "PBEsol": 20.5, "LDA": 19.2}, "static_permittivity_along_a_b_c": {"r²SCAN+rVV10": [19.6, 19.6, 22.7], "PBEsol": [22.5, 22.5, 24.6], "LDA": [21.1, 21.1, 23.1]}, "mean_static_permittivity": {"r²SCAN+rVV10": 20.6, "PBEsol": 23.2, "LDA": 21.8}, "principal_static_permittivities": {"r²SCAN+rVV10": [18.1, 21.1, 22.7], "PBEsol": [20.5, 24.6, 24.6], "LDA": [19.2, 22.9, 23.1]}, "optical_permittivity_along_a_b_c": {"PBEsol on the r²SCAN+rVV10 structure": [5.13, 5.13, 5.24], "PBEsol": [5.22, 5.22, 5.26], "LDA": [4.96, 4.96, 5.0]}, "normal to the film": {"static_permittivity's_numerical_range": {"r²SCAN+rVV10": [17.8, 18.3], "PBEsol": [20.2, 20.9], "LDA": [18.9, 19.5]}, "permittivity_between_fields_of_±1_MV_per_cm": {"r²SCAN+rVV10": 18.1, "PBEsol": 20.4, "LDA": 19.2}, "polarisation_gained_in_each_field_uC_per_cm2": {"r²SCAN+rVV10": [1.51, 1.51], "PBEsol": [1.72, 1.72], "LDA": [1.61, 1.61]}, "energy_stored_in_each_field_J_per_cm3": {"r²SCAN+rVV10": [0.76, 0.76], "PBEsol": [0.86, 0.86], "LDA": [0.8, 0.8]}}, "soft_mode_along_a_b_c_per_cm": {"r²SCAN+rVV10": [115, 115, 125], "PBEsol": [105, 105, 122], "LDA": [111, 111, 127]}, "its_share_of_the_ions'_permittivity": {"r²SCAN+rVV10": [0.24, 0.24, 0.38], "PBEsol": [0.27, 0.27, 0.36], "LDA": [0.26, 0.26, 0.36]}, "the_cell's_lowest_and_highest_optical_vibration_per_cm": {"PBEsol": [23, 694]}, "gap_eV": {"r²SCAN+rVV10": 1.22, "PBEsol": 0.77, "LDA": 0.99, "HSE06": 2.21, "dielectric-dependent hybrid": 2.4, "G₀W₀": 2.18}, "dielectric-dependent_hybrid's_share_of_exact_exchange": 0.194, "space_group": {"r²SCAN+rVV10": "Cmmm", "PBEsol": "Ibam", "LDA": "Ibam"}, "a_b_c_A": {"r²SCAN+rVV10": [4.138, 4.139, 4.203], "PBEsol": [4.137, 4.137, 4.205], "LDA": [4.099, 4.099, 4.167]}, "angles_deg": {"r²SCAN+rVV10": [90.0, 90.0, 91.8], "PBEsol": [90.0, 90.0, 91.9], "LDA": [90.0, 90.0, 91.9]}, "volume_per_formula_unit_A3": {"r²SCAN+rVV10": 71.96, "PBEsol": 71.91, "LDA": 69.97}, "mean_polar_shift_of_Sn_along_a_b_c_A": {"r²SCAN+rVV10": [0.0, 0.0, 0.0], "PBEsol": [0.0, 0.0, 0.0], "LDA": [0.0, 0.0, 0.0]}, "mean_angle_at_the_anions_that_join_octahedra_deg": {"r²SCAN+rVV10": 180.0, "PBEsol": 173.4, "LDA": 174.0}, "saddles_that_it_left": {"PBEsol": ["Cmmm, with a vibration of 75i per cm, for a gain of 5.31 meV per formula unit"]}, "as_a_film": {"normal_along_a_b_c": [0.71, 0.71, 0.0], "mean_stress_in_the_plane_GPa": {"r²SCAN+rVV10": 6.2, "PBEsol": 5.3, "LDA": 5.8}, "energy_over_the_stress-free_cell_meV_per_formula_unit": {"r²SCAN+rVV10": 55.6, "PBEsol": 47.4, "LDA": 50.9}}, "what_explains_them_in_r²SCAN+rVV10": {"by_element": {"Ba": {"mean_bond_A": 2.94, "shortest_bond_A": 2.88, "coordination": 12.0, "largest_shift_A": 0.0, "mean_PBEsol_born_charge_along_a_b_c_e": [2.76, 2.76, 2.75]}, "Sn": {"mean_bond_A": 2.079, "shortest_bond_A": 2.069, "coordination": 6.0, "largest_shift_A": 0.0, "mean_PBEsol_born_charge_along_a_b_c_e": [4.46, 4.46, 4.5]}, "O": {"largest_shift_A": 0.0, "mean_PBEsol_born_charge_along_a_b_c_e": [-2.41, -2.41, -2.42]}}, "framework's_bonds": {"ideal": 24, "lost": 0, "new": 0}, "valence_edge": {"over_the_mean_potential_at_the_oxygen_cores_eV": 121.94, "elements'_shares": {"O": 0.99}}, "conduction_edge": {"over_the_mean_potential_at_the_oxygen_cores_eV": 123.16, "elements'_shares": {"Sn": 0.71, "O": 0.29}}}, "changes": {"from": "perovskite BaSnO₃, as a (110) film at 0% biaxial strain", "1000 over the static permittivity normal to the film": {"r²SCAN+rVV10": 0.6, "PBEsol": 2.9, "LDA": 3.0, "methods_agree_on_the_sign": "yes"}, "1000 over the mean static permittivity": {"r²SCAN+rVV10": -6.0, "PBEsol": -3.5, "LDA": -3.2, "methods_agree_on_the_sign": "yes"}, "the permittivity between fields of ±1 MV/cm normal to the film": {"r²SCAN+rVV10": -0.1, "PBEsol": -1.4, "LDA": -1.3, "methods_agree_on_the_sign": "too close to tell"}, "the gap, in eV": {"r²SCAN+rVV10": -0.4, "PBEsol": -0.19, "LDA": -0.23, "HSE06": -0.42, "dielectric-dependent hybrid": -0.5, "methods_agree_on_the_sign": "yes"}}, "wholly_in_r²SCAN+rVV10": {"no_result": "The runs in finite fields, for r²SCAN+rVV10's own optical permittivity and Born charges, hadn't converged, since those charges were far from adding up to zero."}, "r²SCAN+rVV10_structure": {"cell_A": [[4.138, -0.065, -4.203], [4.138, -0.065, 4.203], [0.131, -8.277, 0.0]], "fractional_positions": {"Ba": "0.0000 0.0000 0.5000; 0.0000 0.0000 0.0000; 0.5000 0.5000 0.5000; 0.5000 0.5000 0.0000", "Sn": "0.0000 0.5000 0.7500; 0.0000 0.5000 0.2500; 0.5000 0.0000 0.7500; 0.5000 0.0000 0.2500", "O": "0.0000 0.5000 0.5000; 0.0000 0.5000 0.0000; 0.2500 0.2500 0.7500; 0.5000 0.0000 0.5000; 0.2500 0.2500 0.2500; 0.5000 0.0000 0.0000; 0.2500 0.7500 0.7500; 0.2500 0.7500 0.2500; 0.7500 0.2500 0.7500; 0.7500 0.7500 0.7500; 0.7500 0.2500 0.2500; 0.7500 0.7500 0.2500"}}, "notes_on_the_results": {"doubts": ["In PBEsol a vibration is so flat that the space group, and the directions of any tilts or polarisation, aren't settled.", "In PBEsol and the LDA the gap is under 1 eV, where a functional's error in it weighs heavily on the permittivity."]}, "run_times": ["a search with the learned potential PET-MAD, 2 runs (20 atoms): 44 to 73 s each on 16 vCPUs (AMD EPYC, Intel Xeon).", "PBEsol relaxation in VASP, 6 runs (20 atoms): 124 to 452 s each on 16 vCPUs (AMD EPYC, Intel Xeon).", "PBEsol forces on displaced atoms in VASP, 5 runs (20 atoms): 578 to 955 s each on 16 vCPUs (AMD EPYC).", "r²SCAN+rVV10 relaxation in VASP, 3 runs (20 atoms): 753 to 1,662 s each on 16 vCPUs (AMD EPYC, Intel Xeon).", "PBEsol permittivity and Born charges by perturbation theory in VASP, 3 runs (20 atoms): 928 to 1,086 s each on 16 vCPUs (AMD EPYC, Intel Xeon).", "r²SCAN+rVV10 forces on displaced atoms in VASP, 4 runs (20 atoms): 807 to 1,218 s each on 16 vCPUs (AMD EPYC).", "r²SCAN+rVV10 relaxation under constant forces in VASP (20 atoms): 796 s on 16 vCPUs (AMD EPYC).", "r²SCAN+rVV10 levels on a fine mesh in VASP (20 atoms): 354 s on 16 vCPUs (Intel Xeon).", "PBEsol relaxation under constant forces in VASP (20 atoms): 173 s on 16 vCPUs (Intel Xeon).", "PBEsol levels on a fine mesh in VASP, 3 runs (20 atoms): 127 to 228 s each on 16 vCPUs (AMD EPYC, Intel Xeon).", "LDA relaxation in VASP, 2 runs (20 atoms): 149 to 349 s each on 16 vCPUs (AMD EPYC, Intel Xeon).", "LDA forces on displaced atoms in VASP, 2 runs (20 atoms): 376 to 438 s each on 16 vCPUs (AMD EPYC, Intel Xeon).", "LDA permittivity and Born charges by perturbation theory in VASP (20 atoms): 846 s on 16 vCPUs (Intel Xeon).", "LDA relaxation under constant forces in VASP (20 atoms): 168 s on 16 vCPUs (AMD EPYC).", "LDA levels on a fine mesh in VASP (20 atoms): 131 s on 16 vCPUs (Intel Xeon).", "HSE06 single point in VASP, 2 runs (20 atoms): 479 to 484 s each on 32 vCPUs (AMD EPYC).", "dielectric-dependent hybrid single point in VASP (20 atoms): 561 s on 32 vCPUs (AMD EPYC).", "r²SCAN+rVV10 permittivity and Born charges in finite fields in VASP (20 atoms): 2,236 s on 32 vCPUs (AMD EPYC).", "PBEsol levels corrected by G₀W₀ in VASP (5 atoms): 1,068 s on 32 vCPUs (AMD EPYC)."]}